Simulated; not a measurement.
{"formula": "Sr3VN3", "space_group": "Cmcm", "property": "Bader charges", "method": {"name": "r²SCAN, with Bader's analysis of the density", "program": "our DFT code", "known_error": "In our tests on over 100 crystals, our DFT code's and VASP's mean charges of an element differed by 0.01 e in the median, and by about 0.3 e at most, in perchlorates, where our DFT code's match a calculation with all the electrons."}, "notes": ["A Bader charge is not an oxidation state: in a salt it's usually smaller, and in an alloy it also counts how the atoms share the space.", "Our own script averages the atoms' charges, and gives any maximum of the density on a bond between two like atoms of a non-metal or metalloid to those atoms."], "structure": {"cell": {"a": 8.889, "b": 10.87, "c": 5.413}, "sites": [["Sr", "4c", 0, 0.1093, 0.25], ["Sr", "8g", 0.208, 0.384, 0.25], ["V", "4c", 0, 0.7012, 0.25], ["N", "4c", 0, 0.8691, 0.25], ["N", "8g", 0.1833, 0.6292, 0.25]], "relaxed_in": "r²SCAN", "starting_structure": "a calculated one from the Open Quantum Materials Database"}, "values": {"mean_charges_e": {"Sr": 1.41, "V": 1.1, "N": -1.78}, "mean_basin_volumes_Å3": {"Sr": 18.7, "V": 15.8, "N": 19.6}}, "ground_state": {"method": "r²SCAN", "program": "our DFT code", "energy_above_hull_meV_per_atom": 65, "magnetic_order": "none"}, "notes_on_the_results": {"notes": ["The remaining notes are on the crystal's structure and ground state.", "At its size, the gap in r²SCAN is typically 20 to 40% too narrow, by our tests, and can be under half the real one."]}, "run_times": {"this_property": ["Our DFT code, r²SCAN single point with Bader charges (14 atoms, 180 k-points): 21 s on 4 vCPUs (AMD EPYC)."]}}